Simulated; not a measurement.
{"material": "amorphous Ti₀.₇Hf₀.₃O₂ on InSb", "family": "amorphous insulators on silicon, germanium and other cubic channels", "design": {"channel": "InSb", "host": "Ti", "guest": "Hf", "share": 0.3, "nitrogen": 0}, "what": "one cell of amorphous Ti₀.₇Hf₀.₃O₂", "formula": "Hf10Ti24O68", "method": "Quenched from the melt with the learned potential PET-MAD, which also gave the vibrations, and relaxed with its cell in r²SCAN (our DFT code). The gap with vibrations is from one snapshot, so its difference from the gap at rest is noisy. A gap is at Γ. It passes over one filled level for every 20 anions, and up to as many empty ones that are spread over fewer than ten atoms. The number of empty levels that are passed over is 1 in r²SCAN, 1 in HSE06, and in dielectric-dependent PBE0 1 at rest and 3 in the snapshot. So those four gaps may not all end on the same level. With 1 empty level passed over in each, and the same filled ones, the gaps would be 3.46, 4.64, 5.19 and 4.90 eV. Our DFT code is version 0.2.0, and VASP is version 6.6.1, in our patched build r10. PET-MAD gives forces in two ways, as the gradient of its energy and by a quicker direct prediction, which needn't agree with it. This cell was quenched with the gradient, and the glasses in the method's own check against measurements with the direct forces. The optical permittivity is from r²SCAN in VASP.", "check_against_measurements": {"summary": "This method failed its check, against internal photoemission from one group on 12 channels and photoemission from seven groups on silicon. Between channels, a change in the insulator's conduction edge over the channel's valence edge was 0.68 eV off (root mean square), where 0.5 was allowed and predicting no change gives 0.70. A change of insulator was 0.69 eV off for electrons, against 0.64, and 0.87 for holes, against 0.92. Without silica, both were about twice as far off as predicting no change. Against internal photoemission, the conduction edges of insulators other than silica lay 0.5 eV too low on silicon, on average, and 0.5 eV too high on germanium. Barriers for holes were 0.7 eV too high on average, and Al₂O₃'s and HfO₂'s on silicon 0.9 to 2.3 eV too high. Nine of the alloy channels weren't compared, SiGe among them. The channel's gap, which the barrier for electrons subtracts, is unchecked, as are the density, the permittivity and the bonds.", "properties": {}}, "caveats": ["By our own rule, a cell is partly crystallised if its cations' strongest Bragg peak is over half a perfect crystal's. Glassy ones have 0.15 to 0.4 of it, and some lie between.", "The hybrid's gaps of these glasses can miss those of real films by about 2 eV either way. Silica's is 9.9 eV against a measured 8.9 (Afanas'ev and Stesmans, 2000)."], "quench_ps": 14.1, "partly_crystallised": false, "density_g_cm3": 4.922, "optical_permittivity_zz": 4.41, "gap_ev": {"r2scan": 3.462, "hse06": 4.639, "dielectric_dependent_pbe0": 5.187, "dielectric_dependent_pbe0_with_vibrations": 5.024}, "cations": {"Hf": {"anions_around": 6.4, "median_bond_angstrom": 2.091}, "Ti": {"anions_around": 5.25, "median_bond_angstrom": 1.907}}, "largest_force_left_ev_angstrom": 0.039, "structure_from_learned_potential": {"lattice_angstrom": [[11.109, 0.0, 0.0], [0.0, 11.109, 0.0], [0.0, 0.0, 11.109]], "sites_fractional": [["O", 0.1715, 0.7261, 0.9798], ["Hf", 0.0874, 0.0913, 0.2643], ["Ti", 0.2334, 0.278, 0.3883], ["Ti", 0.7685, 0.2548, 0.8438], ["O", 0.6154, 0.696, 0.246], ["O", 0.1424, 0.4485, 0.7844], ["O", 0.9434, 0.7949, 0.925], ["Ti", 0.4319, 0.5094, 0.0417], ["Hf", 0.5283, 0.852, 0.9008], ["Ti", 0.4838, 0.892, 0.6035], ["O", 0.3866, 0.2078, 0.0126], ["O", 0.2063, 0.2463, 0.211], ["Ti", 0.9937, 0.1574, 0.956], ["Ti", 0.2395, 0.8364, 0.109], ["O", 0.1416, 0.5944, 0.5061], ["O", 0.6584, 0.7132, 0.8103], ["O", 0.4515, 0.4014, 0.1704], ["O", 0.9839, 0.9649, 0.339], ["Ti", 0.1798, 0.4749, 0.6204], ["O", 0.885, 0.7035, 0.1368], ["Ti", 0.8964, 0.8931, 0.4499], ["Hf", 0.3317, 0.941, 0.3841], ["O", 0.8346, 0.8884, 0.7351], ["O", 0.6294, 0.1786, 0.1288], ["O", 0.5184, 0.945, 0.2149], ["O", 0.5658, 0.2676, 0.6189], ["O", 0.5974, 0.9919, 0.6462], ["O", 0.7693, 0.4191, 0.7755], ["O", 0.3842, 0.5939, 0.8849], ["Ti", 0.5432, 0.1657, 0.9937], ["O", 0.5156, 0.7124, 0.5841], ["O", 0.7844, 0.1435, 0.73], ["Ti", 0.967, 0.2922, 0.5201], ["O", 0.5069, 0.8654, 0.4254], ["O", 0.2667, 0.453, 0.0086], ["O", 0.4254, 0.8186, 0.7568], ["O", 0.9618, 0.732, 0.4785], ["Ti", 0.7891, 0.1408, 0.1471], ["O", 0.6177, 0.7763, 0.0394], ["O", 0.2245, 0.6436, 0.7181], ["O", 0.6126, 0.0932, 0.4081], ["O", 0.1732, 0.3379, 0.5353], ["Ti", 0.428, 0.4541, 0.3255], ["O", 0.5497, 0.5042, 0.7135], ["O", 0.1415, 0.2271, 0.969], ["O", 0.2558, 0.117, 0.3943], ["Hf", 0.6819, 0.1391, 0.5672], ["O", 0.2587, 0.4655, 0.3195], ["O", 0.4095, 0.6324, 0.1278], ["Hf", 0.2418, 0.6501, 0.348], ["O", 0.9832, 0.1076, 0.1165], ["O", 0.9364, 0.3056, 0.8801], ["Ti", 0.6418, 0.9588, 0.3295], ["O", 0.8128, 0.1526, 0.9762], ["O", 0.3995, 0.3259, 0.432], ["O", 0.1476, 0.8533, 0.7544], ["O", 0.9772, 0.442, 0.6269], ["O", 0.5611, 0.0198, 0.9201], ["O", 0.0506, 0.2337, 0.3795], ["Ti", 0.2558, 0.2892, 0.061], ["O", 0.8139, 0.5872, 0.9181], ["O", 0.2129, 0.9635, 0.2344], ["O", 0.1656, 0.9503, 0.0176], ["O", 0.7655, 0.0023, 0.2278], ["O", 0.0028, 0.0343, 0.8454], ["Ti", 0.0267, 0.6406, 0.0947], ["Ti", 0.8853, 0.424, 0.2545], ["Ti", 0.5017, 0.4018, 0.5704], ["Ti", 0.2068, 0.5727, 0.8885], ["O", 0.571, 0.4799, 0.4425], ["O", 0.9255, 0.4627, 0.4101], ["Hf", 0.7263, 0.635, 0.0979], ["Ti", 0.6634, 0.5404, 0.8359], ["O", 0.942, 0.6523, 0.7057], ["Hf", 0.4121, 0.634, 0.7102], ["O", 0.1412, 0.7082, 0.2033], ["Hf", 0.9483, 0.4748, 0.8119], ["O", 0.751, 0.4974, 0.207], ["O", 0.3942, 0.8443, 0.028], ["Hf", 0.6063, 0.679, 0.4328], ["O", 0.6135, 0.2759, 0.8945], ["O", 0.0181, 0.9235, 0.5794], ["Ti", 0.9056, 0.5807, 0.5296], ["O", 0.0453, 0.5531, 0.9466], ["O", 0.8272, 0.0219, 0.5339], ["O", 0.2261, 0.8041, 0.4602], ["O", 0.8131, 0.2625, 0.5092], ["O", 0.7521, 0.6104, 0.5242], ["O", 0.8484, 0.2679, 0.2292], ["Ti", 0.494, 0.7903, 0.1674], ["O", 0.7366, 0.8325, 0.4097], ["O", 0.3553, 0.9745, 0.5607], ["O", 0.0025, 0.1735, 0.6305], ["Ti", 0.8382, 0.7511, 0.805], ["Ti", 0.9296, 0.0343, 0.6737], ["Hf", 0.1116, 0.7659, 0.5999], ["O", 0.0068, 0.4947, 0.1677], ["O", 0.3504, 0.4813, 0.6137], ["O", 0.343, 0.7958, 0.2566], ["O", 0.5985, 0.5258, 0.9874], ["O", 0.418, 0.6184, 0.377], ["Ti", 0.0824, 0.8788, 0.8948]]}, "structure_after_r2scan": {"lattice_angstrom": [[10.991, -0.089, 0.349], [-0.089, 11.045, -0.304], [0.349, -0.304, 11.196]], "sites_fractional": [["O", 0.1872, 0.6934, 0.0194], ["Hf", 0.0818, 0.0728, 0.2344], ["Ti", 0.2488, 0.2575, 0.3747], ["Ti", 0.7576, 0.2632, 0.849], ["O", 0.6293, 0.7192, 0.2513], ["O", 0.1367, 0.4455, 0.7783], ["O", 0.9031, 0.8285, 0.9371], ["Ti", 0.4362, 0.5058, 0.02], ["Hf", 0.5135, 0.8339, 0.9105], ["Ti", 0.4883, 0.8992, 0.6117], ["O", 0.3677, 0.168, 0.9921], ["O", 0.2222, 0.2197, 0.2049], ["Ti", 0.9826, 0.1905, 0.9644], ["Ti", 0.2289, 0.8244, 0.1358], ["O", 0.1388, 0.5952, 0.5214], ["O", 0.6537, 0.7202, 0.8071], ["O", 0.4218, 0.3755, 0.1221], ["O", 0.9771, 0.9565, 0.3246], ["Ti", 0.1833, 0.4727, 0.6197], ["O", 0.8942, 0.691, 0.1316], ["Ti", 0.9124, 0.892, 0.454], ["Hf", 0.3501, 0.9393, 0.3931], ["O", 0.8397, 0.897, 0.7305], ["O", 0.6021, 0.1689, 0.1328], ["O", 0.5035, 0.9391, 0.242], ["O", 0.5663, 0.2766, 0.5778], ["O", 0.6028, 0.0064, 0.6419], ["O", 0.7665, 0.4179, 0.7674], ["O", 0.3999, 0.6158, 0.8887], ["Ti", 0.5333, 0.151, 0.991], ["O", 0.5211, 0.7151, 0.5846], ["O", 0.7833, 0.1541, 0.73], ["Ti", 0.9884, 0.2813, 0.5208], ["O", 0.5206, 0.8611, 0.4363], ["O", 0.2743, 0.4473, 0.9791], ["O", 0.4237, 0.8246, 0.761], ["O", 0.9787, 0.738, 0.486], ["Ti", 0.7644, 0.1387, 0.1464], ["O", 0.6088, 0.7638, 0.0408], ["O", 0.2279, 0.6451, 0.7296], ["O", 0.6527, 0.0835, 0.3995], ["O", 0.178, 0.3405, 0.5172], ["Ti", 0.41, 0.4704, 0.2834], ["O", 0.5522, 0.5064, 0.7008], ["O", 0.1329, 0.2482, 0.9843], ["O", 0.3106, 0.1218, 0.4029], ["Hf", 0.6929, 0.1475, 0.563], ["O", 0.2484, 0.4748, 0.2901], ["O", 0.4402, 0.6022, 0.1492], ["Hf", 0.232, 0.6534, 0.3656], ["O", 0.9637, 0.1164, 0.1103], ["O", 0.922, 0.3277, 0.89], ["Ti", 0.6571, 0.9412, 0.3238], ["O", 0.7955, 0.1711, 0.9825], ["O", 0.4076, 0.3477, 0.3937], ["O", 0.1213, 0.8497, 0.7933], ["O", 0.979, 0.4446, 0.6181], ["O", 0.5655, 0.0002, 0.9258], ["O", 0.0677, 0.1997, 0.3768], ["Ti", 0.2723, 0.2836, 0.06], ["O", 0.811, 0.5999, 0.9046], ["O", 0.2208, 0.9598, 0.2575], ["O", 0.1249, 0.9324, 0.0645], ["O", 0.7531, 0.983, 0.1923], ["O", 0.9986, 0.0598, 0.8532], ["Ti", 0.0357, 0.6167, 0.1112], ["Ti", 0.8605, 0.4241, 0.25], ["Ti", 0.505, 0.4095, 0.5299], ["Ti", 0.207, 0.5713, 0.8927], ["O", 0.602, 0.4958, 0.4309], ["O", 0.9136, 0.4847, 0.3941], ["Hf", 0.731, 0.6363, 0.0854], ["Ti", 0.6597, 0.5419, 0.8164], ["O", 0.9512, 0.6633, 0.7099], ["Hf", 0.4163, 0.6357, 0.708], ["O", 0.1253, 0.7032, 0.2332], ["Hf", 0.9456, 0.4848, 0.8055], ["O", 0.735, 0.4957, 0.1851], ["O", 0.3845, 0.8358, 0.0504], ["Hf", 0.6249, 0.6824, 0.4373], ["O", 0.5951, 0.2654, 0.8914], ["O", 0.0373, 0.934, 0.5884], ["Ti", 0.9142, 0.5847, 0.5288], ["O", 0.0383, 0.5637, 0.9433], ["O", 0.8456, 0.027, 0.5392], ["O", 0.2363, 0.8043, 0.4828], ["O", 0.8317, 0.2641, 0.5075], ["O", 0.7621, 0.6307, 0.5439], ["O", 0.8197, 0.2661, 0.2419], ["Ti", 0.4936, 0.7829, 0.1789], ["O", 0.7572, 0.8334, 0.411], ["O", 0.3632, 0.9803, 0.57], ["O", 0.014, 0.1853, 0.6399], ["Ti", 0.8302, 0.7638, 0.8038], ["Ti", 0.9352, 0.0423, 0.6767], ["Hf", 0.1111, 0.7712, 0.6238], ["O", 0.9984, 0.4641, 0.1581], ["O", 0.3548, 0.4832, 0.605], ["O", 0.3369, 0.7793, 0.266], ["O", 0.603, 0.5147, 0.9703], ["O", 0.4107, 0.6091, 0.383], ["Ti", 0.0431, 0.9138, 0.9211]]}, "run_times": ["r²SCAN and HSE06 on the channel's crystal in our DFT code (8 atoms): 59 s on 16 vCPUs (AMD EPYC).", "melt and quench of the insulator on the channel with PET-MAD, 10 runs (280 atoms): 1,300 to 1,727 s each on 16 vCPUs (AMD EPYC, Intel Xeon).", "r²SCAN relaxation of the stack in our DFT code, 10 runs (280 atoms): 695 to 1,142 s each on 16 vCPUs (AMD EPYC, Intel Xeon).", "melt, quench and vibrations of the glass with PET-MAD, on its energy's gradient, 6 runs (102 atoms): 4,078 to 4,319 s each on 4 vCPUs (AMD EPYC).", "r²SCAN relaxation of the glass in our DFT code, 6 runs (102 atoms): 180 to 432 s each on 16 vCPUs (AMD EPYC).", "levels of the glass in our DFT code, once with HSE06 and twice with dielectric-dependent PBE0, 6 runs (102 atoms): 377 to 1,117 s each on 16 vCPUs (AMD EPYC, Intel Xeon)."]}